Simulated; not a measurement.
{"formula": "Ti4AuC2", "space_group": "Cmcm", "property": "plasma frequency and Fermi velocity", "method": {"name": "r²SCAN", "program": "The DFT code and BoltzTraP2 26.3.1", "known_error": "In our tests on 28 metals, its plasma frequencies missed the measured ones by 13% in the median and were mostly too high, most of all in the magnets Fe and FeSn, at 1.7 and 2.6 times the measured."}, "notes": ["BoltzTraP2 interpolated the bands from 513 irreducible k-points. The sums over the Fermi surface are at 300 K, without spin–orbit coupling. The plasma frequency is Drude's, unscreened. All electrons are taken to have one mean free path λ, which isn't calculated. Correlations that make electrons heavier are left out."], "values": {"plasma_frequency_eV": 3.05, "rms_fermi_velocity_1e5_m_per_s": 3.07, "resistivity_times_mean_free_path_1e-16_ohm_m2": 17.9, "lowest_plasma_frequency_eV": 1.94, "highest_plasma_frequency_eV": 4.22, "resistivity_times_mean_free_path_along_best_axis_1e-16_ohm_m2": 9.88, "resistivity_times_mean_free_path_along_worst_axis_1e-16_ohm_m2": 39.6}, "structure": {"cell": {"a": 3.137, "b": 10.642, "c": 11.204}, "sites": [["Ti", "4a", 0, 0, 0], ["Ti", "4c", 0, 0.4138, 0.25], ["Ti", "8f", 0, 0.2585, 0.6034], ["Au", "4c", 0, 0.1091, 0.25], ["C", "8f", 0, 0.3654, 0.0581]], "relaxed_in": "r²SCAN", "starting_structure": "a calculated one from the Alexandria database"}, "ground_state": {"method": "r²SCAN", "program": "dft", "energy_above_hull_meV_per_atom": 60, "magnetic_order": "none"}, "notes_on_the_results": {"notes": ["The plasma frequency is 4.22 eV along a, 2.52 along b and 1.94 along c, with a root mean square of 3.05. On their own k-mesh, these sums have 0.50 states per eV and atom at the Fermi level.", "The resistivity times λ is 9.88 × 10⁻¹⁶ Ω m² along a, 24.5 along b and 39.6 along c, with a harmonic mean of 17.9."]}, "run_times": {"this_property": ["r²SCAN single point with band energies, 5 runs (14 atoms, 324 k-points): from 11 s (bands at 96 k-points) to 33 s (bands at 513 k-points) on 16 vCPUs (Intel Xeon), summing to 2.0 min.", "BoltzTraP2, band interpolation and Boltzmann transport, 3 runs (14 atoms, 9 bands): from 3 s (220 irreducible k-points) to 4 s (96 irreducible k-points) on 4 vCPUs (AMD EPYC), summing to 10 s.", "Together these used 33 vCPU-minutes."]}}